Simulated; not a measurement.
{"material": "amorphous SiO₂/largely crystalline HfO₂ with an oxide layer of 50% Cs and 50% Te", "family": "dipole layers between amorphous silica and largely crystalline hafnia", "design": {"dopant": "Te", "codopant": "Cs", "share": 50}, "added_cations_1e14_per_cm2": {"Cs": 3.63, "Te": 3.63}, "method": "Learned potentials made this structure. NEP89 quenched the two films, and PET-MAD relaxed them, and then, with every mass set to 25 u, melted the middle of the stack at 5000 K, held it at 3200 K for 4.5 ps, cooled it to 1400 K in 9 ps and then to 100 K, and relaxed it. r²SCAN at 500 eV (PAW, Γ point, dipole correction) then relaxed it for up to 12 steps, towards 0.12 eV/Å. Atoms tagged 0 stayed where the potentials put them, and those tagged 2 moved as one body. The undoped stacks' and crystalline oxides' values were calculated beforehand in the DFT code, with the same PAW files. A threshold shift is the vacuum step of a blank, which is the same stack with a layer of HfO₂, less this stack's.", "check_against_measurements": "This method missed its check: for six elements, differences between mean shifts were 0.32 V off, where 0.25 was allowed and predicting no change gives 0.44. That supports a large change's direction, and not its size. The other quantities are unchecked. No measured shift was compared for Cs. No measured shift was compared for Te.", "limits": "There is no silicon channel, gate metal or fixed charge, and the layer was put at the interface by hand. The potentials have no explicit long-range electrostatics. PET-MAD's energies favour large dipoles more than r²SCAN's do, so it probably exaggerates differences between layers. The slab's free faces can set its gap. The melt's height is fixed by an assumed volume for each oxide, which the added thickness mostly repeats.", "note": "This is one small glass. Its step scatters from glass to glass by 0.6 to 1.2 V, depending on the layer, so only the mean of many is a prediction. A state's shares are as the DFT code divides it among the atoms, and another division would give other shares.", "zero_of_the_shifts": "The blank only adds HfO₂ to HfO₂, which should shift nothing, yet its vacuum step lies 0.26 ± 0.05 V from that of the stack with no layer, for an unknown cause. So the zero of these shifts is unsure by about that much, and those from the blank were mostly more negative than the measured ones.", "threshold_shift_of_all_cells_V": {"mean": -1.445, "standard_error": 0.093, "cells": 127, "mean_from_the_stack_with_no_layer": -1.183}, "r2SCAN": {"vacuum_step_hafnia_less_silica_eV": -0.289, "slab_gap_eV": 3.155, "highest_filled_state_shares": {"Si": 0.04, "O": 0.94, "Hf": 0.0, "Cs": 0.02, "Te": 0.0}, "lowest_empty_state_shares": {"Si": 0.01, "O": 0.46, "Hf": 0.08, "Cs": 0.01, "Te": 0.44}, "threshold_shift_V": -1.404, "largest_force_left_eV_per_angstrom": 0.067, "dopants": {"Cs": {"effective_coordination_number": 6.09, "oxygen_bond_angstrom": 3.129, "share_of_its_oxygens_on_Si": 0.77, "share_of_its_oxygens_on_Hf": 0.23}, "Te": {"effective_coordination_number": 3.09, "oxygen_bond_angstrom": 1.902, "share_of_its_oxygens_on_Si": 0.46, "share_of_its_oxygens_on_Hf": 0.46}}, "Si_O_Si_bridges": 42, "oxygens_on_one_Si": 12, "O_O_bonds": 0}, "structure_from_the_learned_potentials": {"cell_angstrom": [10.5, 10.5, 30.0], "elements": "Si O O O O O Si O O O O O Si Si O Si O O O Si O O O Si O Si Si Si O O Si Si O Si Si Si O O O Si Si O Si O O Si O O O O O Si O Si O O O O Si O Si O Si O O O O O O O O O O O O O O O Hf Hf O O O O O Hf Hf Hf Hf O O O O O O O Hf O Hf Hf O Hf O Hf Hf O O O O O Hf O O O O O O Hf O O O Hf O O Hf Hf O Hf O O Hf O Hf Hf O Hf O O O O O O Hf Hf O O Cs O O Te O O O Te Te Te Cs Cs O Cs O O", "tags": "110111110011111110000100100001110110001000001000001010101010001011100111111222121221212111212211212222212221112112122112121111122212212211122211111111111111111111", "positions_angstrom": [[0.729, 1.941, 11.402], [0.71, 5.607, 12.772], [5.498, 1.942, 7.672], [1.942, 4.161, 14.975], [5.806, 1.756, 14.153], [3.705, 7.53, 9.928], [2.49, 6.643, 9.359], [3.083, 1.57, 14.685], [8.62, 5.064, 6.572], [3.021, 6.167, 7.878], [4.46, 9.971, 13.74], [4.12, 1.593, 12.286], [4.846, 8.51, 10.454], [4.361, 1.124, 13.832], [3.336, 6.598, 14.99], [1.951, 1.367, 15.88], [6.881, 2.72, 16.349], [2.45, 4.68, 5.669], [6.457, 4.384, 7.901], [3.416, 8.642, 6.133], [3.221, 0.674, 7.312], [8.169, 5.874, 9.115], [1.993, 8.897, 6.929], [6.089, 3.212, 6.85], [8.422, 1.57, 14.484], [8.752, 9.887, 7.194], [2.376, 6.126, 6.364], [6.188, 8.374, 7.684], [5.011, 3.895, 5.846], [1.84, 0.754, 11.205], [1.942, 4.865, 12.031], [3.443, 0.842, 11.044], [9.232, 0.253, 5.895], [6.999, 1.52, 15.282], [9.936, 5.405, 13.852], [0.744, 7.982, 7.456], [3.233, 3.182, 7.665], [9.786, 8.64, 7.367], [1.142, 7.536, 9.005], [7.53, 5.58, 7.688], [8.826, 3.444, 6.474], [0.48, 1.343, 7.512], [0.002, 1.269, 5.953], [3.533, 9.895, 5.103], [2.19, 5.582, 10.555], [3.462, 3.5, 6.066], [7.404, 2.807, 6.002], [4.726, 8.61, 7.066], [8.807, 0.345, 8.514], [3.287, 2.171, 5.159], [3.284, 4.844, 12.988], [3.953, 1.818, 8.214], [10.24, 1.576, 12.624], [2.821, 0.724, 5.706], [1.488, 3.339, 11.62], [9.991, 2.781, 5.546], [5.417, 7.936, 11.874], [9.069, 2.975, 8.015], [3.342, 5.035, 14.693], [6.768, 6.92, 7.266], [9.789, 1.638, 8.573], [0.836, 6.633, 6.526], [9.865, 2.168, 14.11], [7.237, 9.408, 7.02], [4.16, 9.94, 10.742], [10.273, 1.903, 10.08], [10.417, 5.822, 15.405], [3.229, 7.18, 5.452], [1.272, 0.677, 5.192], [0.488, 1.732, 15.177], [1.344, 6.774, 19.975], [6.026, 8.634, 9.32], [1.308, 3.911, 19.622], [9.052, 3.267, 19.102], [8.905, 1.832, 21.242], [10.083, 5.386, 24.848], [2.026, 5.392, 24.887], [7.594, 3.643, 23.079], [5.043, 3.132, 17.182], [0.878, 0.136, 24.468], [6.271, 3.295, 18.873], [10.12, 3.635, 22.891], [2.027, 8.885, 24.887], [0.968, 8.939, 21.009], [4.827, 5.398, 24.829], [10.369, 0.108, 20.777], [3.458, 8.89, 23.353], [2.437, 8.777, 19.574], [2.675, 5.485, 19.348], [6.219, 8.809, 20.773], [4.829, 1.897, 24.831], [4.044, 10.011, 19.035], [10.12, 7.137, 22.891], [4.868, 7.142, 22.87], [3.627, 5.239, 21.19], [6.239, 1.938, 21.079], [8.711, 5.393, 23.375], [9.023, 0.187, 19.09], [8.71, 1.893, 23.375], [0.878, 7.138, 24.47], [7.596, 7.145, 23.08], [6.119, 0.146, 24.463], [4.827, 8.895, 24.827], [2.268, 2.034, 19.475], [0.879, 3.637, 24.47], [2.34, 0.138, 23.069], [4.868, 3.641, 22.874], [8.658, 6.129, 13.314], [7.039, 8.652, 17.808], [6.176, 5.42, 20.63], [6.12, 3.644, 24.462], [4.572, 1.307, 16.986], [2.061, 5.423, 17.367], [7.267, 5.395, 24.892], [3.664, 1.844, 20.944], [2.342, 3.641, 23.072], [10.083, 8.894, 24.847], [10.085, 7.352, 20.797], [4.292, 8.79, 16.324], [2.029, 1.887, 24.887], [6.783, 0.046, 15.908], [6.12, 7.145, 24.459], [7.251, 9.742, 12.854], [3.832, 3.677, 18.929], [5.198, 7.144, 20.829], [5.417, 10.037, 17.454], [3.681, 8.885, 21.266], [3.459, 1.89, 23.355], [7.27, 1.897, 24.897], [7.592, 0.147, 23.081], [5.145, 3.678, 20.656], [7.267, 8.896, 24.893], [3.458, 5.392, 23.355], [7.627, 1.903, 19.59], [2.339, 7.14, 23.068], [8.71, 8.896, 23.374], [8.996, 8.982, 21.31], [9.442, 7.812, 18.862], [1.938, 8.119, 17.669], [4.867, 0.143, 22.874], [10.087, 1.887, 24.843], [10.118, 0.134, 22.888], [5.185, 0.004, 20.709], [10.123, 3.577, 20.71], [3.952, 7.108, 19.242], [9.337, 5.446, 21.15], [7.764, 5.56, 17.75], [2.035, 2.364, 17.182], [6.375, 0.448, 19.011], [2.49, 8.414, 15.914], [4.479, 4.252, 15.561], [0.889, 1.901, 20.965], [9.742, 3.761, 13.998], [0.822, 4.379, 16.487], [8.818, 9.227, 17.809], [5.964, 8.744, 13.626], [6.525, 5.103, 11.488], [7.192, 1.356, 11.064], [3.855, 1.77, 9.787], [9.29, 7.762, 10.96], [1.461, 0.16, 19.287], [1.928, 10.333, 16.283]]}, "structure_after_r2SCAN": {"cell_angstrom": [10.5, 10.5, 30.0], "elements": "Si O O O O O Si O O O O O Si Si O Si O O O Si O O O Si O Si Si Si O O Si Si O Si Si Si O O O Si Si O Si O O Si O O O O O Si O Si O O O O Si O Si O Si O O O O O O O O O O O O O O O Hf Hf O O O O O Hf Hf Hf Hf O O O O O O O Hf O Hf Hf O Hf O Hf Hf O O O O O Hf O O O O O O Hf O O O Hf O O Hf Hf O Hf O O Hf O Hf Hf O Hf O O O O O O Hf Hf O O Cs O O Te O O O Te Te Te Cs Cs O Cs O O", "tags": "110111110011111110000100100001110110001000001000001010101010001011100111111222121221212111212211212222212221112112122112121111122212212211122211111111111111111111", "positions_angstrom": [[0.763, 1.823, 11.329], [0.673, 5.49, 12.644], [5.498, 1.942, 7.672], [1.893, 3.954, 14.783], [5.727, 1.74, 13.991], [3.694, 7.49, 9.952], [2.482, 6.628, 9.354], [2.948, 1.42, 14.487], [8.62, 5.064, 6.572], [3.021, 6.167, 7.878], [4.489, 9.919, 13.557], [4.037, 1.564, 12.196], [4.864, 8.46, 10.456], [4.292, 1.041, 13.713], [3.264, 6.394, 14.889], [1.833, 1.153, 15.673], [6.919, 2.358, 16.229], [2.45, 4.68, 5.669], [6.457, 4.384, 7.901], [3.416, 8.642, 6.133], [3.221, 0.674, 7.312], [8.182, 5.867, 9.104], [1.993, 8.897, 6.929], [6.089, 3.212, 6.85], [8.354, 1.409, 14.208], [8.752, 9.887, 7.194], [2.376, 6.126, 6.364], [6.188, 8.374, 7.684], [5.011, 3.895, 5.846], [1.835, 0.632, 11.017], [1.918, 4.757, 11.92], [3.438, 0.778, 10.952], [9.232, 0.253, 5.895], [6.949, 1.316, 15.012], [9.878, 5.253, 13.677], [0.744, 7.982, 7.456], [3.233, 3.182, 7.665], [9.786, 8.64, 7.367], [1.144, 7.537, 9.002], [7.53, 5.58, 7.688], [8.826, 3.444, 6.474], [0.48, 1.343, 7.512], [0.002, 1.269, 5.953], [3.533, 9.895, 5.103], [2.17, 5.495, 10.464], [3.462, 3.5, 6.066], [7.404, 2.807, 6.002], [4.726, 8.61, 7.066], [8.807, 0.345, 8.514], [3.287, 2.171, 5.159], [3.268, 4.737, 12.851], [3.953, 1.818, 8.214], [10.33, 1.353, 12.544], [2.821, 0.724, 5.706], [1.513, 3.218, 11.538], [9.991, 2.781, 5.546], [5.434, 7.911, 11.863], [9.069, 2.975, 8.015], [3.287, 4.842, 14.545], [6.768, 6.92, 7.266], [9.789, 1.638, 8.573], [0.836, 6.633, 6.526], [9.807, 2.028, 13.929], [7.237, 9.408, 7.02], [4.198, 9.917, 10.633], [10.25, 1.892, 10.068], [10.348, 5.578, 15.246], [3.229, 7.18, 5.452], [1.272, 0.677, 5.192], [0.358, 1.675, 15.092], [1.309, 6.563, 19.63], [6.036, 8.579, 9.309], [1.27, 3.709, 19.311], [9.026, 3.059, 18.714], [8.849, 1.611, 20.852], [10.032, 5.163, 24.476], [1.975, 5.169, 24.516], [7.544, 3.421, 22.708], [5.007, 2.88, 16.937], [0.827, -0.086, 24.096], [6.242, 3.13, 18.569], [10.07, 3.413, 22.519], [1.977, 8.663, 24.516], [0.906, 8.709, 20.651], [4.777, 5.175, 24.457], [10.314, -0.121, 20.417], [3.408, 8.668, 22.981], [2.38, 8.553, 19.226], [2.642, 5.272, 19.041], [6.174, 8.607, 20.374], [4.779, 1.674, 24.459], [3.995, 9.802, 18.678], [10.069, 6.915, 22.52], [4.818, 6.92, 22.499], [3.599, 5.025, 20.844], [6.214, 1.717, 20.708], [8.66, 5.171, 23.004], [8.994, -0.038, 18.681], [8.66, 1.671, 23.003], [0.828, 6.916, 24.098], [7.546, 6.923, 22.708], [6.068, -0.077, 24.091], [4.777, 8.672, 24.455], [2.216, 1.81, 19.182], [0.829, 3.415, 24.098], [2.289, -0.085, 22.698], [4.817, 3.418, 22.503], [8.617, 6.045, 13.205], [7.021, 8.464, 17.387], [6.138, 5.225, 20.293], [6.07, 3.422, 24.091], [4.55, 1.062, 16.608], [2.013, 5.22, 17.084], [7.217, 5.173, 24.52], [3.631, 1.604, 20.617], [2.292, 3.418, 22.701], [10.033, 8.671, 24.475], [10.031, 7.125, 20.433], [4.187, 8.62, 15.987], [1.979, 1.664, 24.515], [6.661, -0.246, 15.404], [6.07, 6.923, 24.088], [7.266, 9.736, 12.617], [3.797, 3.428, 18.616], [5.156, 6.946, 20.471], [5.342, 9.797, 17.141], [3.638, 8.665, 20.892], [3.409, 1.668, 22.984], [7.22, 1.674, 24.526], [7.542, -0.076, 22.709], [5.132, 3.478, 20.339], [7.217, 8.674, 24.521], [3.408, 5.17, 22.983], [7.598, 1.703, 19.195], [2.289, 6.918, 22.696], [8.66, 8.674, 23.002], [8.942, 8.758, 20.921], [9.39, 7.571, 18.47], [1.869, 7.899, 17.316], [4.816, -0.079, 22.502], [10.037, 1.665, 24.472], [10.068, -0.089, 22.516], [5.15, -0.194, 20.362], [10.067, 3.359, 20.349], [3.915, 6.89, 18.879], [9.291, 5.223, 20.775], [7.673, 5.362, 17.318], [2.006, 2.113, 16.983], [6.328, 0.252, 18.628], [2.405, 8.187, 15.57], [4.456, 4.065, 15.372], [0.825, 1.679, 20.629], [9.646, 3.607, 13.696], [0.764, 4.152, 16.289], [8.81, 8.997, 17.434], [6.072, 8.798, 13.586], [6.474, 5.114, 11.431], [7.138, 1.431, 10.99], [3.87, 1.784, 9.772], [9.24, 7.788, 10.952], [1.422, -0.064, 18.96], [1.733, 10.097, 15.923]]}, "run_times": ["melt and quench of 2 cells with the learned potential PET-MAD, 64 runs (162 atoms): 2,031 to 5,428 s each on 4 vCPUs (AMD EPYC, Intel Xeon).", "r²SCAN relaxation, 127 runs (162 atoms): 138 to 1,164 s each on 16 vCPUs (AMD EPYC, Intel Xeon).", "HSE06 single point, 4 runs (162 atoms): 661 to 1,314 s each on 16 vCPUs (AMD EPYC, Intel Xeon)."]}